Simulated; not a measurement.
{"formula": "Bi2Mo3O12", "space_group": "P2_1/c", "property": "each d shell's own U and V, and the gap and moments with them", "method": {"name": "linear response for U and V in r²SCAN, starting from the crystal as relaxed in r²SCAN", "program": "dft", "settings": {"element": "Mo"}, "run_in": "r²SCAN+U+V", "as_run": ["The DFT code calculated U and V by linear response in r²SCAN, without spin and with no atom moved, and repeated that until they were self-consistent."], "by_quantity": ["band gap: r²SCAN with its own U and V"], "in_general": "U, the repulsion within a d shell, and V, that with the ligands' p shells, come from their occupations' response to shifted levels, self-consistently in r²SCAN, on the ground state's structure and magnetic order. A U belongs to its functional and orbitals, here the 2+ ions'. Gaps missed measured ones by 0.4 eV on average in chlorides, bromides and chalcogenides, and 1 in oxides. MnF₂'s is over 3 eV too narrow. The DFT code calculates the states, their responses and each U and V. Our own scripts take means, gaps and orbitals' shares from its outputs, and the middle of any V that it gives only as a range.", "caveats": ["U and V are calculated, but the orbitals on which they act were chosen here partly for giving gaps nearer to some measured ones, perhaps including this crystal's."]}, "notes": ["The DFT code calculated U and V by linear response in r²SCAN, without spin and with no atom moved, and repeated that until they were self-consistent."], "structure": {"cell": {"a": 7.709, "b": 11.463, "c": 11.951, "beta": 114.61}, "sites": [["Bi", "4e", 0.09, 0.1294, 0.4181], ["Bi", "4e", 0.2634, 0.6329, 0.7562], ["Mo", "4e", 0.0435, 0.6139, 0.4191], ["Mo", "4e", 0.2601, 0.1321, 0.8006], ["Mo", "4e", 0.4241, 0.6501, 0.1073], ["O", "4e", 0.0444, 0.2087, 0.8007], ["O", "4e", 0.0606, 0.0542, 0.2394], ["O", "4e", 0.1276, 0.2108, 0.0783], ["O", "4e", 0.1345, 0.5493, 0.5777], ["O", "4e", 0.1564, 0.0584, 0.6603], ["O", "4e", 0.2219, 0.6962, 0.1489], ["O", "4e", 0.2319, 0.7043, 0.4328], ["O", "4e", 0.2962, 0.5606, 0.9791], ["O", "4e", 0.3035, 0.0289, 0.9111], ["O", "4e", 0.3754, 0.2069, 0.4284], ["O", "4e", 0.4568, 0.0503, 0.2799], ["O", "4e", 0.4881, 0.185, 0.7973]], "relaxed_in": "r²SCAN", "starting_structure": "a calculated one from the Materials Project"}, "values": {"mean_U_by_linear_response_in_r²SCAN_in_eV": 4.34, "mean_V_to_the_ligands_by_linear_response_in_r²SCAN_in_eV": 1.11, "band_gap_by_r²SCAN+U+V_in_eV": 3.48, "band_gap_by_r²SCAN+U_with_its_own_U_and_no_V_in_eV": 3.08, "largest_moment_of_an_atom_by_r²SCAN+U+V_in_μB": 0}, "notes_on_the_results": {"notes": ["U: Mo1 4.32, Mo2 4.24 and Mo3 4.47 eV. V: Mo–O 1.11 eV at 1.70 Å and 0.73 eV at 2.60 Å, with 0.76 to 1.28 eV at lengths between.", "Raising the d levels of one Mo atom drives electrons out of its shell at 0.436 per eV with the potential held, and at 0.158 once the other electrons have responded. U is roughly the difference of those two rates' reciprocals.", "Occupations of the natural d orbitals, out of 1: Mo1, 3.72 electrons, 0.40 × 2, 0.35 × 3 of each spin; Mo2, 3.75 electrons, 0.42, 0.39, 0.36 × 2, 0.34 of each spin; Mo3, 3.70 electrons, 0.41, 0.39, 0.35 × 3 of each spin.", "Band gap: U and V give 3.48 eV, the same U alone gives 3.08 eV, and plain r²SCAN gives 2.90 eV.", "Within 0.3 eV of the k-mesh's band edges, the valence band is 77% O p and 21% other orbitals, and the conduction band 52% Mo d, 15% O p and 32% other orbitals. Here d is counted on the 2+ ions' orbitals, and the other orbitals are all the rest, such as s bands and the other cations' empty shells."]}, "run_times": {"this_calculation": ["r²SCAN+U+V self-consistent Hubbard parameters by DFPT with ground states and bands (68 atoms, 2 k-points, 4-point q-mesh): 35 min on 60 vCPUs (AMD EPYC)."]}}